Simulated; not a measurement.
{"formula": "Sr2Rh5Zn5", "space_group": "Pmmm", "property": "optical response and colour of a metal", "method": {"name": "r²SCAN", "program": "dft", "known_error": "In our tests on 21 metals, its reflectance near 633 nm missed the measured one by 4 percentage points in the median, but by 19 to 28 in copper, TiN and AuAl₂, and in an earlier test by 38 in VN."}, "notes": ["The spectrum is that of independent particles, without local fields or spin–orbit coupling. The free electrons' damping isn't calculated, but taken as 0.1 eV. The transitions between bands are smeared by 0.1 eV, and their lifetimes, which would smooth peaks and dips, are left out.", "A reflectance is a flat surface's at normal incidence, and the colour is that of its mirror reflection in daylight. They and ε are means over polarisations. The film is free-standing and has that mean ε, and the sunlight is AM1.5G. The sphere is far smaller than the wavelength, and a value for a range is a mean over photon energy.", "The lowest plasmon is taken as the first energy at which ε₁ rises through zero with an ε₂ under 2, or under 5 if that zero is sharp. The strongest peak of energy loss can lie far higher. Over 8 eV ε₁ often grazes zero, so the plasmon can be many eV wide, and another zero could have counted. Its energy hasn't been tested against measurement."], "structure": {"cell": {"a": 4.003, "b": 5.607, "c": 9.295}, "sites": [["Sr", "1a", 0, 0, 0], ["Sr", "1g", 0, 0.5, 0.5], ["Rh", "1d", 0.5, 0, 0.5], ["Rh", "4v", 0.5, 0.254, 0.2466], ["Zn", "1f", 0.5, 0.5, 0], ["Zn", "2q", 0, 0, 0.3317], ["Zn", "2r", 0, 0.5, 0.176]], "relaxed_in": "r²SCAN", "starting_structure": "a guess, made by putting other elements into another crystal's structure, and relaxing or resizing it with learned potentials"}, "values": {"unscreened_plasma_energy_of_free_electrons_eV": 3.88, "least_unscreened_plasma_energy_over_polarisations_eV": 2.94, "polarisation_of_plasmon_and_onset": "along a", "lowest_plasmon_eV": 12.66, "interband_onset_eV": null, "reflectance_percent": {"450 nm": 54, "550 nm": 61, "633 nm": 63, "650 nm": 63}, "permittivity_at_633_nm": {"ε1": -9.4, "ε2": 18}, "interband_ε2": {"0.5 eV": 56, "0.75 eV": 51, "1 eV": 44, "1.25 eV": 34, "1.5 eV": 27, "2 eV": 17, "3 eV": 7.4, "5 eV": 5.0}, "plasmonic_quality_−ε1/ε2_at_633_nm": 0.53, "colour_CIELAB": {"L*": 82, "a*": -2, "b*": 6, "C*": 6}, "sunlight_absorbed_by_an_opaque_piece_percent": 37, "daylight_through_a_10_nm_film_percent": 29, "width_of_hyperbolic_range_eV": 0.0, "absorption_of_a_small_sphere_in_water_um2_per_um3": {"400 to 700 nm": 23, "700 to 1350 nm": 4.7}, "mean_interband_ε2_from_800_to_2500_nm": 42}, "ground_state": {"method": "r²SCAN", "program": "dft", "energy_above_hull_meV_per_atom": 4, "magnetic_order": "none"}, "notes_on_the_results": {"notes": ["The free electrons' plasma energy is 3.88 eV (5.1 along a, 3.3 along b and 2.9 along c). The plasmon is given for light polarised along a, where the crystal conducts best. That polarisation's ε₁ first rises through zero at 7.30 eV, but with an ε₂ of 2.5 that is too damped to count as a plasmon. With such a loss a zero counts only if its width is under a fifth of its energy, and this one's width is 4.77 eV. The lowest zero that is sharp, or has little loss, is the plasmon at 12.66 eV.", "For light polarised along a, the ε₂ of the transitions between bands is already over 1 at 0.3 eV, the lowest energy that is looked at, so no onset is given. A clear window, in which it stays under 1 just above the plasmon, is looked for only where the plasmon lies under 5 eV.", "At 633 nm, by axis, ε is −18 + 21i along a, −4.3 + 15i along b and −6.1 + 17i along c. Depending on the polarisation, it reflects 73% along a, 56% along b and 59% along c, a contrast of 17 points.", "The absorption of a small sphere of it in water has no strong, clear peak between 0.5 and 5 eV, but rises to 85 μm² per μm³ by 5 eV. The sphere's plasmon needs ε₁ near −3.5 and a small ε₂.", "From 5.98 eV to 7.22 eV, ε₁ is negative for one polarisation and positive for another, and that is the widest of several such stretches. But to count as hyperbolic it has to be larger in size than ε₂ in both, and no such range is 0.05 eV wide. Within that stretch it comes nearest at 6.48 eV, where ε is −0.72 + 2.6i along a, 0.60 + 4.1i along b and 0.12 + 3.8i along c."]}, "run_times": {"this_property": ["r²SCAN single point with independent-particle optics (12 atoms, 288 k-points, 144-point k-mesh for the optics, 183 bands, k·p interpolation between the k-points): 3.2 min on 4 vCPUs (AMD EPYC)."]}}